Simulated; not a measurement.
{"formula": "SiC", "space_group": "P6_3mc", "property": "relaxed structure and formation energy", "method": {"name": "r²SCAN", "program": "dft", "known_error": "On alloys and other crystals with few anions or none in our tests, it missed measured formation enthalpies by 0.05 eV per atom and volumes by 1.5% on average. Its competing phases and elements may have used one too. Put on one zero, their energies agreed within 0.13 meV per atom in nine of ten, but about one magnetic run in fifty ended in another state."}, "notes": ["A learned potential took the relaxation's first steps, and DFT finished it. No distortion of lower symmetry was looked for, except any that an order of spins or orbitals brings, so the crystal may be unstable against one.", "The hull is built from a list of measured and predicted phases of these elements, in the same method. Most of those were relaxed by a learned potential and then loosely by DFT, which in a few left the potential's cell as it was.", "A label such as Si1 counts that element's sites, in the structure's order.", "The formation energy is relative to diamond Si and graphite.", "The list of phases keeps few compounds that are far from stable, so others may well be bound, and the lowest mixture would then be lower.", "The gap in r²SCAN is typically 20 to 30% too narrow, by our tests."], "caution": "Some of these results are doubtful; see the notes after them.", "values": {"formation_energy_eV_per_atom": -0.3, "energy_above_hull_meV_per_atom": 0, "cohesive_energy_eV_per_atom": 6.44, "band_gap_eV": 2.39, "gap_is_direct": false, "least_direct_gap_eV": 3.54, "density_g_per_cm3": 3.22, "volume_Å3_per_atom": 10.33, "magnetic_order": "none", "dimensions_of_bonding": 3, "is_polar": true, "nearest_neighbours_Å": {"Si–C": 1.88}, "neighbours": {"Si1": "4 C at 1.89 Å [SiC₄ tetrahedron]", "Si2": "4 C (3 at 1.88 and 1 at 1.89 Å) [SiC₄ tetrahedron]", "Si3": "4 C (3 at 1.88 and 1 at 1.89 Å) [SiC₄ tetrahedron]", "C1": "4 Si (3 at 1.88 and 1 at 1.89 Å)", "C2": "4 Si at 1.89 Å", "C3": "4 Si (3 at 1.88 and 1 at 1.89 Å)"}, "shortest_distances_of_other_pairs_Å": {"Si–Si": 3.08}, "lowest_mixture_of_other_formulas": [{"formula": "C", "share_of_atoms": 0.5}, {"formula": "Si", "share_of_atoms": 0.5}], "energy_above_that_mixture_meV_per_atom": -300}, "measured": ["Measured at an unlisted temperature: a = 3.081 Å and c = 15.125 Å (Capitani et al., American Mineralogist, 2007; COD 9010158). The relaxed volume is 0.3% smaller. In the measured cell, the relaxed fractional coordinates put every atom within 0.01 Å of its measured place.", "The measured enthalpy of formation is −0.386 eV per atom, at 298 K, by electromotive force measurements, taken here to be of the form with space group P6_3mc (Kleykamp, Berichte der Bunsengesellschaft für physikalische Chemie, 1998).", "The measured band gap is 3.02 eV, an indirect gap, less the exciton's binding energy, at 4.2 K, by photoluminescence, taken here to be of the form with space group P6_3mc (quoted by Ayalew, 2004).", "The measured slope of the gap with temperature is −0.33 meV/K, above 300 K, by optical absorption (quoted by Ayalew, 2004).", "The measured positron lifetime in the perfect crystal is 140 ps (quoted by Kuriplach and Barbiellini, arXiv:1308.5808, 2013).", "The measured heat capacity is 13.35 J/(K·mol of atoms), at 298.15 K, from a thermochemical table (quoted by the CRC Handbook of Chemistry and Physics, 2000).", "The measured standard entropy is 8.25 J/(K·mol of atoms), at 298.15 K, from a thermochemical table (quoted by the CRC Handbook of Chemistry and Physics, 2000).", "The measured linear thermal expansion is 2.25 × 10⁻⁶/K, along c, at 300 K, by capacitive dilatometry, on a single crystal (Neumeier et al., Journal of Physics and Chemistry of Solids, 2024).", "The measured linear thermal expansion is 2.25 × 10⁻⁶/K, in the basal plane, at 300 K, by capacitive dilatometry, on a single crystal (Neumeier et al., Journal of Physics and Chemistry of Solids, 2024).", "The measured thermal conductivity of the lattice is 320 W/(m K), along c, at 300 K, by time-domain thermoreflectance, on a single crystal (Zheng et al., Physical Review Materials, 2019).", "The measured thermal conductivity of the lattice is 390 W/(m K), in the basal plane, at 300 K, by time-domain thermoreflectance, on a single crystal (Zheng et al., Physical Review Materials, 2019).", "The measured static permittivity is 10.03, along c, from refractive index data (quoted by Burin et al., arXiv:2410.06798, 2024).", "The measured static permittivity is 9.66, in the basal plane, from refractive index data (quoted by Burin et al., arXiv:2410.06798, 2024).", "The measured electronic permittivity is 6.7, along c, from refractive index data (quoted by Burin et al., arXiv:2410.06798, 2024).", "The measured electronic permittivity is 6.52, in the basal plane, from refractive index data (quoted by Burin et al., arXiv:2410.06798, 2024).", "The measured refractive index is about 2.585, for light polarised along c, extrapolated to long wavelengths from 467 to 691 nm, at 300 K (quoted by the Ioffe Institute's archive of semiconductors).", "The measured refractive index is about 2.555, for light polarised in the basal plane, extrapolated to long wavelengths from 467 to 691 nm, at 300 K (quoted by the Ioffe Institute's archive of semiconductors).", "The measured birefringence is 0.043, for yellow sodium light (quoted by Golightly, The Canadian Mineralogist, 1969).", "The measured elastic constants are C₁₁ = 501 GPa, C₁₂ = 111 GPa, C₁₃ = 52 GPa, C₃₃ = 553 GPa and C₄₄ = 163 GPa, at room temperature, by Brillouin scattering, on a single crystal (quoted by Yousefpour and Bhattacharya, arXiv:2612.09144, 2026).", "A measured enthalpy of formation is usually for about 298 K, and from the elements in their standard states. It includes zero-point motion and the heat that the compound and its elements take up from 0 K, which a calculated formation energy leaves out.", "A measured gap includes the effects of vibrations and of spin–orbit coupling, which usually narrow it, and an optical one is lower again by the exciton's binding. Where the gap is indirect, a value that isn't said to be direct or indirect may be the lowest direct gap.", "Measured: band gap 3.0 eV (6H, 298 K).", "Measured: band gap 2.9 eV (6H, 300 K, indirect).", "Measured: cohesive energy 6.34 eV per atom (6H).", "Measured: density 3210 kg/m³ (6H, 300 K).", "Measured: density 3.2 g/cm³ (α (6H)).", "Measured: formation enthalpy -65.2 kJ/mol (6H, 298 K).", "Measured: formation enthalpy -63.5 kJ/mol (6H).", "Measured on SiC (cubic, F-43m): smallest direct gap 6.0 eV (300 K).", "Measured on SiC (3C, F-43m): smallest direct gap 6.0 eV (298 K).", "Measured: volume 10.36 Å³/atom (6-layer polytype, diffraction)."], "structure": {"cell": {"a": 3.078, "c": 15.106}, "sites": [["Si", "2a", 0, 0, 0], ["Si", "2b", "1/3", "2/3", 0.1668], ["Si", "2b", "1/3", "2/3", 0.8333], ["C", "2a", 0, 0, 0.3746], ["C", "2b", "1/3", "2/3", 0.0418], ["C", "2b", "1/3", "2/3", 0.7083]], "relaxed_in": "r²SCAN", "before_relaxation": {"source": "a measured one from the Crystallography Open Database", "space_group": "P6_3mc", "cell": {"a": 3.081, "c": 15.125}, "sites": [["Si", "2a", 0, 0, 0], ["Si", "2b", "1/3", "2/3", 0.1664], ["Si", "2b", "1/3", "2/3", 0.8329], ["C", "2a", 0, 0, 0.3746], ["C", "2b", "1/3", "2/3", 0.0412], ["C", "2b", "1/3", "2/3", 0.708]]}}, "notes_on_the_results": {"notes": ["One structure of this formula that might lie lower, SiC (a second form in space group R3m, with 98 atoms in its primitive cell), went uncalculated, so the energy above the hull may be too low.", "Through its 4 C, each Si shares corners with 12 Si (Si–C–Si 109 to 110°).", "Another structure of this formula, one from the Materials Project in space group R3m, is level with the crystal, and has nearly the same volume.", "The relaxed crystal is itself among the listed phases, one from our own calculations.", "No moments survive from a start with parallel spins.", "The band gap is indirect, from Γ to M. The least direct gap lies at M."]}, "run_times": {"relaxation_and_ground_state": ["r²SCAN single point, 2 runs (12 atoms): 7 s (128 k-points, spin-polarised) and 9 s (432 k-points) on 4 vCPUs (Intel Xeon 6975P-C).", "r²SCAN relaxation (12 atoms, 128 k-points, 4 steps): 7 s on 4 vCPUs (Intel Xeon 6975P-C).", "r²SCAN single point with band energies, 2 runs (12 atoms, 128 k-points): 6 s (bands at 19 k-points) and 7 s (bands at 66 k-points) on 4 vCPUs.", "Together these used 2.4 vCPU-minutes."]}}